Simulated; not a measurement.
{"material": "amorphous SiO₂/largely crystalline HfO₂ with an oxide layer of 50% In and 50% Li", "family": "dipole layers between amorphous silica and largely crystalline hafnia", "design": {"dopant": "Li", "codopant": "In", "share": 50}, "added_cations_1e14_per_cm2": {"In": 3.63, "Li": 3.63}, "method": "Learned potentials made this structure. NEP89 quenched the two films, and PET-MAD relaxed them, and then, with every mass set to 25 u, melted the middle of the stack at 5000 K, held it at 3200 K for 4.5 ps, cooled it to 1400 K in 9 ps and then to 100 K, and relaxed it. r²SCAN at 500 eV (PAW, Γ point, dipole correction) then relaxed it for up to 12 steps, towards 0.12 eV/Å. Atoms tagged 0 stayed where the potentials put them, and those tagged 2 moved as one body. The undoped stacks' and crystalline oxides' values were calculated beforehand in the DFT code, with the same PAW files. A threshold shift is the vacuum step of a blank, which is the same stack with a layer of HfO₂, less this stack's.", "check_against_measurements": "This method missed its check: for six elements, differences between mean shifts were 0.32 V off, where 0.25 was allowed and predicting no change gives 0.44. That supports a large change's direction, and not its size. The other quantities are unchecked. No measured shift was compared for In. No measured shift was compared for Li.", "limits": "There is no silicon channel, gate metal or fixed charge, and the layer was put at the interface by hand. The potentials have no explicit long-range electrostatics. PET-MAD's energies favour large dipoles more than r²SCAN's do, so it probably exaggerates differences between layers. The slab's free faces can set its gap. The melt's height is fixed by an assumed volume for each oxide, which the added thickness mostly repeats.", "note": "This is one small glass. Its step scatters from glass to glass by 0.6 to 1.2 V, depending on the layer, so only the mean of many is a prediction. A state's shares are as the DFT code divides it among the atoms, and another division would give other shares.", "zero_of_the_shifts": "The blank only adds HfO₂ to HfO₂, which should shift nothing, yet its vacuum step lies 0.26 ± 0.05 V from that of the stack with no layer, for an unknown cause. So the zero of these shifts is unsure by about that much, and those from the blank were mostly more negative than the measured ones.", "threshold_shift_of_all_cells_V": {"mean": -0.662, "standard_error": 0.074, "cells": 127, "mean_from_the_stack_with_no_layer": -0.394}, "r2SCAN": {"vacuum_step_hafnia_less_silica_eV": -1.483, "slab_gap_eV": 2.465, "highest_filled_state_shares": {"O": 0.92, "Si": 0.06, "Hf": 0.0, "In": 0.0, "Li": 0.03}, "lowest_empty_state_shares": {"O": 0.51, "Si": 0.01, "Hf": 0.06, "In": 0.4, "Li": 0.02}, "threshold_shift_V": 0.055, "largest_force_left_eV_per_angstrom": 0.105, "dopants": {"In": {"effective_coordination_number": 5.05, "oxygen_bond_angstrom": 2.157, "share_of_its_oxygens_on_Si": 0.24, "share_of_its_oxygens_on_Hf": 0.71}, "Li": {"effective_coordination_number": 2.85, "oxygen_bond_angstrom": 1.889, "share_of_its_oxygens_on_Si": 0.73, "share_of_its_oxygens_on_Hf": 0.45}}, "Si_O_Si_bridges": 43, "oxygens_on_one_Si": 10, "O_O_bonds": 0}, "structure_from_the_learned_potentials": {"cell_angstrom": [10.5, 10.5, 28.0], "elements": "O Si Si Si O O O Si O O O Si Si O Si O Si Si Si O Si O O Si O O O Si Si O O O O O Si O O Si O O Si O O O O Si O O Si O O O O Si O Si O O O Si Si O O Si O O O O O O O O O O O O O O O Hf O O O Hf O O O Hf O O Hf O Hf O O O O Hf O O O Hf O O Hf O O Hf Hf Hf O O O Hf O Hf O O O O O Hf Hf Hf Hf O O O Hf Hf O O Hf O O O Hf Hf Hf O Hf O O O O O In Li O In Li In O O In O Li Li O O", "tags": "0011110000011011100100011010011000111010011111001101010011111000110111101221211111121212122121112112222112212112212122121212211112221222112122211111111111111111", "positions_angstrom": [[3.377, 3.662, 5.924], [4.443, 4.417, 6.908], [7.188, 6.622, 9.05], [1.012, 8.018, 14.602], [8.856, 5.358, 11.675], [0.014, 3.608, 12.639], [4.053, 10.207, 8.373], [3.452, 9.07, 7.37], [10.32, 10.194, 5.738], [0.429, 7.787, 7.021], [9.6, 4.135, 7.235], [2.859, 8.935, 12.097], [5.606, 10.417, 8.947], [0.727, 4.237, 5.28], [4.966, 5.0, 13.71], [2.911, 2.146, 10.061], [9.457, 8.637, 10.034], [1.226, 7.245, 8.369], [0.24, 4.218, 8.354], [0.969, 5.774, 11.836], [5.361, 7.169, 6.852], [0.87, 9.965, 8.192], [9.397, 2.346, 5.247], [5.707, 9.982, 11.966], [0.559, 1.275, 10.141], [4.699, 8.564, 6.466], [6.672, 10.134, 7.851], [9.644, 3.925, 5.649], [10.428, 0.563, 8.868], [9.473, 8.782, 11.604], [9.173, 10.147, 9.353], [4.219, 6.012, 6.785], [7.773, 5.666, 7.88], [6.551, 6.678, 5.86], [1.97, 1.172, 10.982], [4.903, 3.429, 10.941], [10.306, 3.976, 9.908], [0.819, 9.331, 6.692], [1.528, 6.493, 14.896], [2.749, 7.837, 8.208], [1.814, 3.294, 6.127], [8.288, 7.673, 9.504], [9.986, 7.874, 14.084], [1.869, 8.674, 13.342], [4.944, 3.383, 14.088], [2.654, 5.909, 11.635], [6.019, 4.172, 6.515], [0.948, 5.666, 8.465], [6.038, 2.271, 10.925], [1.124, 9.004, 15.868], [9.992, 1.498, 7.614], [6.831, 9.392, 12.932], [1.41, 1.772, 5.716], [3.665, 3.574, 9.92], [2.364, 9.515, 6.242], [7.235, 5.285, 6.37], [2.961, 7.465, 11.344], [5.993, 1.51, 9.481], [0.381, 7.893, 9.63], [10.289, 4.591, 11.432], [7.278, 4.848, 11.531], [4.112, 3.984, 8.433], [5.928, 7.349, 8.38], [10.37, 1.303, 6.033], [6.703, 5.688, 10.278], [1.882, 1.707, 12.487], [1.483, 3.366, 7.725], [5.822, 1.139, 12.069], [2.371, 10.086, 11.042], [7.345, 3.224, 11.244], [2.844, 4.879, 10.419], [8.346, 4.826, 5.254], [5.23, 0.987, 15.353], [3.362, 5.232, 20.936], [10.361, 10.482, 20.933], [10.341, 5.988, 17.049], [6.86, 7.76, 20.745], [8.726, 3.691, 18.29], [6.337, 5.194, 12.812], [3.122, 7.824, 18.597], [5.117, 6.908, 18.896], [1.628, 1.342, 19.085], [1.337, 8.924, 18.464], [10.362, 3.758, 22.321], [8.929, 8.762, 18.123], [8.61, 2.465, 22.693], [8.572, 1.27, 19.131], [1.611, 1.095, 21.215], [3.544, 3.996, 16.739], [5.11, 7.717, 22.701], [3.362, 3.757, 22.318], [6.491, 9.469, 17.818], [5.113, 1.094, 21.215], [1.469, 3.761, 15.06], [1.632, 6.478, 19.158], [10.302, 0.935, 17.172], [3.36, 2.506, 20.732], [8.435, 10.483, 17.235], [5.151, 1.419, 19.046], [1.615, 4.905, 22.752], [3.361, 10.479, 20.93], [8.611, 6.35, 21.233], [1.61, 2.464, 22.686], [8.579, 3.499, 15.071], [1.717, 5.174, 16.499], [8.612, 10.161, 22.749], [10.362, 5.234, 20.94], [7.076, 7.693, 18.58], [10.36, 9.014, 22.328], [1.704, 10.5, 17.058], [6.99, 6.435, 17.05], [5.111, 2.464, 22.687], [10.354, 2.51, 20.734], [0.518, 2.097, 13.908], [5.112, 4.904, 22.751], [10.386, 7.409, 18.576], [10.352, 7.761, 20.746], [8.609, 7.718, 22.708], [8.002, 9.967, 15.436], [6.86, 2.508, 20.733], [1.818, 1.068, 15.192], [8.611, 1.098, 21.218], [6.826, 2.867, 18.613], [5.114, 6.346, 21.229], [6.863, 3.757, 22.321], [8.633, 6.501, 19.196], [3.65, 9.446, 17.46], [6.454, 3.914, 16.795], [5.113, 0.354, 17.321], [3.361, 9.013, 22.324], [6.863, 5.233, 20.937], [1.612, 10.16, 22.746], [10.324, 2.41, 18.637], [5.11, 10.16, 22.747], [1.609, 7.718, 22.699], [8.613, 4.906, 22.753], [5.079, 5.435, 17.125], [3.242, 2.906, 18.594], [6.862, 9.012, 22.327], [5.028, 4.028, 18.834], [1.612, 6.347, 21.229], [6.862, 10.48, 20.933], [3.359, 7.758, 20.744], [1.367, 3.752, 18.132], [3.22, 6.489, 17.119], [9.618, 0.895, 13.577], [8.844, 9.536, 13.494], [10.168, 7.253, 12.311], [3.316, 1.466, 17.196], [6.751, 2.539, 15.145], [6.246, 9.761, 14.673], [3.422, 2.398, 15.182], [5.696, 9.606, 10.392], [3.566, 5.383, 12.885], [8.482, 4.951, 16.579], [6.987, 1.468, 17.136], [1.026, 5.043, 13.761], [7.847, 0.848, 8.178], [4.308, 9.437, 12.635], [5.053, 5.793, 15.094]]}, "structure_after_r2SCAN": {"cell_angstrom": [10.5, 10.5, 28.0], "elements": "O Si Si Si O O O Si O O O Si Si O Si O Si Si Si O Si O O Si O O O Si Si O O O O O Si O O Si O O Si O O O O Si O O Si O O O O Si O Si O O O Si Si O O Si O O O O O O O O O O O O O O O Hf O O O Hf O O O Hf O O Hf O Hf O O O O Hf O O O Hf O O Hf O O Hf Hf Hf O O O Hf O Hf O O O O O Hf Hf Hf Hf O O O Hf Hf O O Hf O O O Hf Hf Hf O Hf O O O O O In Li O In Li In O O In O Li Li O O", "tags": "0011110000011011100100011010011000111010011111001101010011111000110111101221211111121212122121112112222112212112212122121212211112221222112122211111111111111111", "positions_angstrom": [[3.377, 3.662, 5.924], [4.443, 4.417, 6.908], [7.183, 6.616, 9.042], [0.972, 7.868, 14.502], [8.833, 5.306, 11.675], [-0.012, 3.516, 12.582], [4.053, 10.207, 8.373], [3.452, 9.07, 7.37], [10.32, 10.194, 5.738], [0.429, 7.787, 7.021], [9.6, 4.135, 7.235], [2.81, 8.84, 12.013], [5.623, 10.402, 8.884], [0.727, 4.237, 5.28], [4.922, 4.883, 13.622], [2.938, 2.044, 10.017], [9.456, 8.621, 10.012], [1.226, 7.245, 8.369], [0.24, 4.218, 8.354], [0.923, 5.71, 11.802], [5.361, 7.169, 6.852], [0.87, 9.965, 8.192], [9.397, 2.346, 5.247], [5.678, 9.914, 11.876], [0.55, 1.28, 10.139], [4.699, 8.564, 6.466], [6.677, 10.118, 7.783], [9.644, 3.925, 5.649], [10.428, 0.563, 8.868], [9.452, 8.702, 11.583], [9.175, 10.14, 9.353], [4.219, 6.012, 6.785], [7.773, 5.666, 7.88], [6.551, 6.678, 5.86], [1.966, 1.117, 10.957], [4.886, 3.377, 10.906], [10.261, 3.946, 9.88], [0.819, 9.331, 6.692], [1.488, 6.345, 14.793], [2.749, 7.837, 8.208], [1.814, 3.294, 6.127], [8.288, 7.663, 9.479], [9.93, 7.749, 14.03], [1.847, 8.548, 13.271], [4.914, 3.264, 13.971], [2.599, 5.826, 11.578], [6.019, 4.172, 6.515], [0.948, 5.666, 8.465], [6.028, 2.225, 10.877], [1.097, 8.831, 15.785], [9.992, 1.498, 7.614], [6.792, 9.299, 12.829], [1.41, 1.772, 5.716], [3.641, 3.5, 9.887], [2.364, 9.515, 6.242], [7.235, 5.285, 6.37], [2.926, 7.373, 11.252], [6.007, 1.486, 9.428], [0.38, 7.889, 9.62], [10.26, 4.525, 11.406], [7.259, 4.799, 11.494], [4.112, 3.984, 8.433], [5.928, 7.349, 8.38], [10.37, 1.303, 6.033], [6.7, 5.675, 10.264], [1.9, 1.667, 12.459], [1.483, 3.366, 7.725], [5.8, 1.074, 12.002], [2.29, 10.013, 11.0], [7.334, 3.179, 11.193], [2.752, 4.75, 10.397], [8.346, 4.826, 5.254], [5.185, 0.84, 15.207], [3.321, 5.046, 20.789], [10.32, 10.295, 20.786], [10.296, 5.81, 16.922], [6.82, 7.573, 20.599], [8.684, 3.511, 18.161], [6.312, 5.117, 12.77], [3.08, 7.657, 18.463], [5.081, 6.728, 18.759], [1.594, 1.157, 18.939], [1.299, 8.756, 18.355], [10.321, 3.572, 22.174], [8.882, 8.56, 17.905], [8.569, 2.278, 22.546], [8.534, 1.082, 18.99], [1.57, 0.909, 21.068], [3.512, 3.826, 16.612], [5.07, 7.531, 22.554], [3.321, 3.57, 22.171], [6.457, 9.322, 17.731], [5.072, 0.908, 21.068], [1.422, 3.625, 14.977], [1.586, 6.296, 19.005], [10.257, 0.769, 17.048], [3.319, 2.319, 20.585], [8.384, 10.336, 17.135], [5.101, 1.24, 18.909], [1.574, 4.718, 22.605], [3.32, 10.292, 20.783], [8.57, 6.164, 21.086], [1.57, 2.278, 22.539], [8.6, 3.271, 14.99], [1.68, 5.026, 16.398], [8.571, 9.975, 22.602], [10.321, 5.048, 20.793], [7.041, 7.525, 18.434], [10.319, 8.828, 22.181], [1.674, 10.342, 16.944], [6.958, 6.267, 16.914], [5.07, 2.277, 22.54], [10.313, 2.323, 20.587], [0.453, 1.99, 13.851], [5.071, 4.717, 22.604], [10.342, 7.246, 18.431], [10.311, 7.575, 20.6], [8.568, 7.532, 22.561], [7.919, 9.933, 15.311], [6.819, 2.321, 20.586], [1.752, 0.926, 15.096], [8.57, 0.911, 21.071], [6.776, 2.704, 18.484], [5.073, 6.16, 21.082], [6.822, 3.57, 22.174], [8.596, 6.334, 19.056], [3.61, 9.281, 17.348], [6.424, 3.753, 16.652], [5.074, 0.178, 17.18], [3.32, 8.826, 22.178], [6.822, 5.046, 20.791], [1.572, 9.973, 22.599], [10.286, 2.242, 18.495], [5.069, 9.973, 22.6], [1.568, 7.532, 22.553], [8.572, 4.719, 22.606], [5.041, 5.28, 17.0], [3.209, 2.72, 18.455], [6.821, 8.826, 22.18], [4.993, 3.852, 18.706], [1.571, 6.161, 21.082], [6.821, 10.293, 20.786], [3.318, 7.571, 20.597], [1.33, 3.567, 18.011], [3.186, 6.331, 16.992], [9.594, 0.779, 13.425], [8.802, 9.43, 13.438], [9.937, 7.064, 12.278], [3.295, 1.3, 17.05], [6.734, 2.372, 15.016], [6.192, 9.742, 14.527], [3.383, 2.241, 15.025], [5.722, 9.565, 10.306], [3.528, 5.293, 12.81], [8.452, 4.783, 16.444], [6.92, 1.318, 17.013], [1.032, 4.898, 13.675], [7.873, 0.812, 8.116], [4.267, 9.363, 12.511], [4.994, 5.67, 15.004]]}, "run_times": ["melt and quench of 2 cells with the learned potential PET-MAD, 64 runs (160 atoms): 4,083 to 8,524 s each on 4 vCPUs (AMD EPYC).", "r²SCAN relaxation, 127 runs (160 atoms): 105 to 904 s each on 16 vCPUs (AMD EPYC, Intel Xeon).", "HSE06 single point, 4 runs (160 atoms): 442 to 1,433 s each on 16 vCPUs (AMD EPYC, Intel Xeon)."]}